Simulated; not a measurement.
{"formula": "Ca2Zn3Sn", "space_group": "Fmmm", "property": "orbital make-up of the electronic states", "method": {"name": "r²SCAN, with Löwdin's projections of the states", "program": "our DFT code", "known_error": "In our tests on 61 crystals, our DFT code and VASP agreed within 0.05 eV on a centre and 1 point on a share nine times in ten, but another choice of orbitals often changes a share by 10 to 60% of itself, and typically moves a centre by 0.1 eV, or by 0.3 for an early metal's d and 0.7 for a metal's p."}, "notes": ["Our DFT code projects the states on free atoms' orbitals, made orthogonal by Löwdin's method, and our own script averages over energy, so counts and shares are approximate.", "A shell's centre is the mean energy of the middle 80% of its filled states, over all its element's atoms, and its marks are the means around their 10% and 90% points. Its count includes its share of the bonds, so a formally empty shell has one too.", "In our tests against measurement (in arXiv:1505.05245 and arXiv:2007.11150), r²SCAN put the d states of Zn and Cd 1.6 to 3.2 eV too high.", "Energies are from the Fermi level, and states are counted down to −17 eV. A shell may have gaps between its marks, so its centre is a mean and needn't be a level. Weight in a distant band can pull a mark far out, and the centre too.", "Densities of states are of both spins, and are converged to about 5%, except beside narrow peaks and in dips. Those at the Fermi level are averaged over about 0.1 eV, so beside a steep edge they take in its tail.", "The empty d shell of Ca is projected on for the shares, and not for the counts.", "The d shell of Ca is wide enough to take in part of the neighbours' states, so its weight at the Fermi level can be too high.", "These states are calculated without spin–orbit coupling, which would split Sn 5p."], "caution": "Some of these results are doubtful; see the notes after them.", "structure": {"cell": {"a": 7.43, "b": 9.176, "c": 15.868}, "sites": [["Ca", "8f", 0.25, 0.25, 0.25], ["Ca", "8g", 0.2436, 0, 0], ["Zn", "8i", 0, 0, 0.1618], ["Zn", "16m", 0, 0.2433, 0.0801], ["Sn", "8i", 0, 0, 0.3354]], "relaxed_in": "r²SCAN", "starting_structure": "a calculated one from the Alexandria database"}, "values": {"filled_shells": {"Zn 3d": {"electrons_per_atom": 10.0, "centre_eV": -7.33, "lower_mark_eV": -7.6, "upper_mark_eV": -7.0}, "Sn 5s": {"electrons_per_atom": 1.7, "centre_eV": -7.43, "lower_mark_eV": -8.7, "upper_mark_eV": -3.4}, "Sn 5p": {"electrons_per_atom": 4.2, "centre_eV": -2.14, "lower_mark_eV": -5.0, "upper_mark_eV": -0.6}}, "states_at_the_fermi_level_per_eV_per_atom": 0.36, "mean_states_per_eV_per_atom_in_ranges_from_the_fermi_level": {"−1.5 to 0 eV": 0.46, "−0.3 to 0 eV": 0.39, "0 to 0.3 eV": 0.34, "0 to 1.5 eV": 0.38}, "shares_at_the_fermi_level_percent": {"Ca 3d": 40, "Sn 5p": 15, "Zn 3d": 1, "Sn 5s": 1, "the rest": 43}, "states_at_the_fermi_level_per_eV_per_atom_of_its_element": {"Ca 3d": 0.43, "Zn 3d": 0.005, "Sn 5s": 0.013, "Sn 5p": 0.33}}, "ground_state": {"method": "r²SCAN", "program": "our DFT code", "energy_above_hull_meV_per_atom": 39, "magnetic_order": "none"}, "notes_on_the_results": {"notes": ["Within 1.5 eV of the Fermi level the density of states, per eV and atom and averaged over about 0.1 eV, is highest (0.66) at −0.65 eV. It stays above half of that from −2.28 to +0.18 eV, which reaches beyond those 1.5 eV. Within 1.5 eV of the Fermi level it is lowest (0.25) at +0.40 eV.", "The rest of the states lies in shells that aren't named, such as most elements' outer s, or in no orbital, as between the atoms. At the Fermi level it is so large that the named shells are a poor description. Most metals' empty p shells aren't projected on, so their neighbours' counts and shares take in part of that weight."]}, "run_times": {"this_property": ["Our DFT code, r²SCAN single point with density of states, 2 runs (12 atoms, 7×7×7 k-mesh, 12×12×12 k-mesh for the density of states): 38 to 42 s each on 16 vCPUs (AMD EPYC).", "Of these, the runs added for the analysis of the shells (methods run: r²SCAN) used 11 vCPU-minutes.", "Of these, the runs added for the analysis of the Fermi level (methods run: r²SCAN) used 10 vCPU-minutes.", "A calculation may also rest on runs that weren't added for it."]}}